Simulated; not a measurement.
{"formula": "Ca2NiO4", "space_group": "I4/mmm", "property": "surface energy and work function", "of": {"face": "(1 0 1)", "termination": "half a plane of NiO, with O at 0.57 Å beneath it as cut"}, "method": {"name": "r²SCAN on a slab", "program": "dft", "known_error": "In our r²SCAN tests on four faces of Fe and Ni, work functions were 0.25 to 1.0 eV too low, and Fe's mean surface energy matched measurement; other magnets' are untested."}, "notes": ["The slab was started in the crystal's magnetic order, and no other was tried at the face.", "The surface stress is rough: in our test on one face of a metal, it went from 0.8 to 1.9 N/m with the mesh and the thickness.", "The cut leaves half of one plane on each side, and a face that ends in a whole plane can have very different values.", "The cut breaks 26.7 Ca–O (2.48 to 2.61 Å) and 8.9 Ni–O (1.84 to 1.89 Å) bonds per nm², for the two new faces together.", "The slab's atoms weren't shaken in DFT, so any distortion that orders the orbitals at the face may have been missed. In our tests with a U on six faces whose ions have a choice of orbitals, shaking lowered two surface energies, by 12 and 23%.", "The slab is bare and stoichiometric. A learned potential (PET-OMat) chose its cut and starting positions, from which r²SCAN relaxed it. A reconstruction may have been missed, and no other thickness was tried.", "The remaining notes are on the crystal's structure and ground state.", "Without a U, r²SCAN can turn an insulating oxide or halide with moments into a metal.", "r²SCAN can give a metal moments that are too large, or that the real one lacks, and can choose the wrong order."], "caution": "Some of these results are doubtful; see the notes after them.", "values": {"surface_energy_J_per_m2": 1.14, "work_function_eV": 5.52, "tensile_surface_stress_averaged_over_directions_N_per_m": 0.3, "outer_atoms_move_out_from_slab_middle_A": {"Ni": -0.12, "O": 0.14}}, "structure": {"cell": {"a": 3.68, "c": 11.655}, "sites": [["Ca", "4e", 0, 0, 0.3579], ["Ni", "2a", 0, 0, 0], ["O", "4c", 0, 0.5, 0], ["O", "4e", 0, 0, 0.162]], "relaxed_in": "r²SCAN", "starting_structure": "a calculated one from the Open Quantum Materials Database", "slab": {"atoms": 42, "thickness_A": 10.5, "surface_cell": {"a": 3.68, "b": 12.22, "gamma": 90.0}}}, "ground_state": {"method": "r²SCAN", "program": "dft", "energy_above_hull_meV_per_atom": 65, "magnetic_order": "ferromagnetic", "kind_of_order_is_decided_in_this_method": false}, "notes_on_the_results": {"notes": ["In r²SCAN+U (U = 2.4 eV on Ni) the crystal is a metal. Here it's relaxed and cut without the U, which our slabs keep only for closed shells, or for magnets with a clear gap. The slab's d or f electrons may still have settled in other orbitals than the crystal's, which isn't checked directly.", "Another cut of this face gives 1.17 J/m², as the mean of its two sides.", "The remaining notes are on the crystal's structure and ground state.", "Another structure of this formula, one built by analogy with a form of Ca₂MnO₄, in space group I4_1/acd, lies 32 meV per atom below the crystal.", "The magnetic order is undecided, since the lowest states are too close to rank with confidence."]}, "run_times": {"this_property": ["The learned potential PET-OMat, first guess at the structure, which DFT may not use (7 atoms): 14 s on 4 vCPUs (AMD EPYC).", "The learned potential PET-OMat, screening and relaxations of candidate slabs, 3 runs (at most 96 atoms): from 59 s (1 face) to 5.8 min (13 faces) on 16 vCPUs (AMD EPYC), summing to 8.4 min.", "r²SCAN relaxation in a fixed cell, 4 runs (spin-polarised, cell with vacuum): from 23 s (14 atoms, 100 k-points, 6 steps) to 4.9 min (56 atoms, 30 k-points, 13 steps) on 16 vCPUs (AMD EPYC), summing to 8.8 min.", "r²SCAN single point, 8 runs (spin-polarised): from 20 s (14 atoms, 225 k-points, cell with vacuum) to 3.4 min (56 atoms, 60 k-points, cell with vacuum) on 16 vCPUs (AMD EPYC), summing to 12 min.", "Together these used 7.8 vCPU-hours.", "These runs were for 4 cuts of its faces together."]}}